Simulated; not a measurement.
{"formula": "Y3Al5O12", "space_group": "Ia-3d", "property": "point defect", "of": {"defect": "Mg on Y's site"}, "method": {"name": "r²SCAN supercell at one k-point, searched from several starting structures in PBEsol, corrected for its size, and set against HSE06's band edges, with the energies of the states that are stable or nearly so from a larger supercell of 160 atoms", "program": "VASP 6.6.1, with our DFT code for the band edges and the permittivity, and pydefect 0.10.1 for the correction", "known_error": "Twenty-four acceptors' levels were 0.26 eV from measured ones on average, and mostly too deep, and localised holes were up to 0.8 eV too deep; formation energies were 0.5 eV off for Schottky and Frenkel pairs, nearly all in halides, and a like calculation of neutral oxygen vacancies was 0.8 eV off; those tests had no larger supercell, with which 21 acceptors' error fell from 0.22 to 0.16 eV."}, "notes": ["The remaining notes are on the crystal's structure and ground state.", "The gap in r²SCAN is typically 20 to 30% too narrow, by our tests."], "caution": "Some of these results are doubtful; see the notes after them.", "values": {"host_band_gap_eV": 6.25, "stable_charges": [1, 0, -1], "further_charges_may_be_stable": true, "transition_levels": [{"charges": "+1/0", "above_valence_band_eV": null, "below_conduction_band_eV": null}, {"charges": "0/-1", "above_valence_band_eV": 1.63, "below_conduction_band_eV": 4.63, "kind": "hole localised at the defect"}], "formation_energy_with_fermi_level_at_valence_band_top_eV": {"+1": 2.15, "0": 2.29, "-1": 3.92}, "formation_energy_with_fermi_level_in_mid_gap_eV": 0.79, "growth_for_these_energies": {"favours_the_defect": "most", "chemical_potentials_from_elements_at_0_K_eV": {"Mg": -4.85, "Y": -8.17}, "in_equilibrium_with": ["O₂ gas at 1000 K and 1 bar", "solid MgO from the Materials Project", "solid MgAl₂O₄ from the Materials Project"]}, "unpaired_electrons": {"+1": 0, "0": 1, "-1": 0}, "capture_of_a_carrier": {"charge_before": 0, "captures": "electron", "zero_phonon_line_eV": 4.63, "relaxation_energy_eV": 1.36, "mean_phonon_energy_meV": 65, "huang_rhys_factor": 21.0, "classical_barrier_to_nonradiative_capture_eV": 1.95, "emission_peak_if_radiative_eV": 3.26, "emission_width_at_300_K_eV": 0.76}}, "structure": {"cell": {"a": 12.01}, "sites": [["Y", "24c", 0.125, 0, 0.25], ["Al", "16a", 0, 0, 0], ["Al", "24d", 0.375, 0, 0.25], ["O", "96h", 0.0307, 0.0504, 0.6489]], "relaxed_in": "r²SCAN", "starting_structure": "a measured one from the Crystallography Open Database"}, "ground_state": {"method": "r²SCAN", "program": "our DFT code", "energy_above_hull_meV_per_atom": 0, "magnetic_order": "none"}, "notes_on_the_results": {"notes": ["Charges from +3 to −1 were calculated, in a supercell of 80 atoms whose images lie 10.4 Å apart. There, at one mean-value k-point, away from Γ, VASP relaxed 26 defect structures with PBEsol, and then, with r²SCAN, the best at each charge that the defect held. A relaxation stops, often at its first step in the second functional, once it is predicted to gain under 4 meV more in the first or 8 meV in the second, and that gain is counted. One that runs out of steps may have up to 50 meV left. The size correction (after Kumagai and Oba) uses a static permittivity of 11.1.", "Aligned by the mean electrostatic potential, HSE06's valence-band top lies 0.84 eV below r²SCAN's, and its conduction-band bottom 0.31 eV above r²SCAN's, whose gap is 5.11 eV with the supercell's settings. Unless it is said below, a deep level stays put while those edges move, so its depth changes by that edge's shift.", "With r²SCAN, VASP also relaxed the states that are stable or nearly so in a larger supercell, of 160 atoms whose images lie 12.0 Å apart, and corrected them likewise. That changed their energies by 0.00 eV at +1, 0.00 eV at 0 with the hole trapped and 0.00 eV at −1. The results include those changes, while the structures, the relaxation that follows a capture and any other state's energy are the first cell's. Counting from the valence-band top, the first cell alone gave (+1/0) unsettled at 0.14 eV; (0/−1) at 1.63 eV.", "The level (+1/0) isn't settled, since if the localised hole comes out too deep, it comes out too near the valence band. The crossing (+1/−1) doesn't depend on that, and lies 0.88 eV above the valence-band top. At the level (0/−1) the hole is localised on a single O (one with 2 Al, 1 Mg and 1 Y neighbours). Its energy is taken from the orbital that it empties, in the distorted cell with that orbital filled, since r²SCAN would spread it out, and moves with the valence-band top from r²SCAN to HSE06.", "At a charge of −1, it has 8 O at 2.23 to 2.53 Å, where Y had 8 O at 2.31 to 2.44 Å. At a charge of +1, it has 8 O at 2.15 to 2.60 Å, where Y had 8 O at 2.31 to 2.44 Å, and lies 0.4 Å off the site, and 2 O atoms have moved 0.7 Å off their sites. At a charge of 0 the defect has the localised hole. 75% of its orbital is on one O. The O's 2 bonds to Al, of 1.76 to 1.91 Å, lengthen by 0.06 Å, its bond to Mg, of 2.23 Å, lengthens by 0.55 Å, and its bond to Y, of 2.39 Å, lengthens by 0.11 Å. The O moves 0.30 Å relative to those neighbours.", "At a charge of 0 the defect can capture an electron from the conduction-band bottom, which frees 4.63 eV. The atoms then move, by 3.2 amu^½ Å in mass-weighted distance, and give 1.36 eV to phonons, so the emission peaks at 3.26 eV. Of that relaxation, 0.41 eV is the correction for the cell's size, mostly for the ions' polarisation beyond it. The motion and its forces are only those within the cell. By the forces that set off that motion, the phonons' mean energy is 65 meV, and so the Huang–Rhys factor is 21. That makes the band 0.70 eV wide at half its height in the cold, and 0.76 eV at 300 K. The two states' parabolas cross 2.0 eV up, which is the classical barrier to capture without light. Any error in HSE06's gap passes into these energies. Stiff modes rule the phonons' mean energy, so the Huang–Rhys factor is a lower bound. The electron is taken from its band's edge, though by this method it first traps itself in this crystal, by perhaps 0.25 eV, which would lower the zero-phonon line by as much. In our tests in GaN, this method's emission peaks were 0.15 to 0.9 eV too low.", "These further numbers aren't settled. States at a charge of +3 and +2 aren't counted, since this method can't put a further, loosely held hole on the same footing as the trapped first one. If they are counted, then by r²SCAN's own states, at +3, +2, +1, 0 and −1, without the trapped one, (+3/+2) lies 0.11 eV above the valence-band top, and (+2/+1) lies 0.15 eV above the valence-band top.", "By this method a hole also traps itself in the perfect crystal, by 0.69 eV, so no more than the rest of its depth binds it to the defect.", "These numbers aren't settled, and are only for information. Counted from the valence-band top, the runs put the level (+1/0) at 0.14 eV.", "O₂ is taken as no richer than at 1000 K and 1 bar, and all else is at 0 K. With the Fermi level less than 2.33 eV below the conduction-band bottom its energy is below zero, so it would form until it had pushed the Fermi level back.", "The charge 0 may not be stable, since its hole moves with a band edge that may lie far beyond HSE06's. This Mg has no valence electron left to give once the defect's charge is −1, so at +1 the further holes are on the host's atoms, some of which may have formed a new bond. Only the nearest neighbours are listed, so longer bonds may be left out. HSE06 often makes so wide a gap too narrow, by a few tenths of an eV or, in the widest, by over 2 eV, so levels may lie further from one edge or both than is given, and one just inside the true gap may be missed. The edges' error also passes into the formation energies of charged states, and of those with a shallow or localised carrier."]}, "run_times": {"this_property": ["Our DFT code, r²SCAN single point (80 atoms, 3×3×3 k-mesh): 9 s on 16 vCPUs (AMD EPYC).", "Our DFT code, HSE06 single point with band energies (80 atoms, 2×2×2 k-mesh, bands at 1 k-point): 2.5 min on 32 vCPUs (AMD EPYC).", "Our DFT code, r²SCAN single point with band energies (80 atoms, 3×3×3 k-mesh, bands at 4 k-points): 14 s on 16 vCPUs (AMD EPYC).", "Our DFT code, r²SCAN DFPT Γ-point phonons, permittivity and Born charges with their ground state (80 atoms, 3×3×3 k-mesh, further k-points of its own for the field's response): 4.8 min on 16 vCPUs (AMD EPYC).", "pydefect, finite-size charge corrections, 36 runs: 1 to 3 s each on 4 vCPUs, summing to 75 s.", "Its runs, timed or not, include those on the perfect crystal, and any on an element, but not those behind its hull of competing phases."]}}